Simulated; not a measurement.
{"formula": "C4H2Cl2O3", "space_group": "P-1", "property": "electric field gradients and quadrupole couplings", "method": {"name": "r²SCAN+rVV10", "program": "dft", "known_error": "In our tests on 74 crystals, 83 quadrupole couplings of various elements lay typically 10% from the measured ones, and within 25% four times in five, though small ones can be far off."}, "notes": ["The gradients are for atoms at rest. Vzz is the tensor's principal value of largest size. A coupling is the size of eQVzz/h, for the isotope's tabulated quadrupole moment Q (Stone, IAEA, INDC(NDS)-0833, 2021). A site's number counts its element's sites in the structure's order.", "Our tests had no ²H. Where water or a CH₃, NH₃ or NH₄ group turns, a measured coupling is an average, and can be far smaller.", "The remaining notes are on the crystal's structure and ground state.", "In a crystal of molecules, the gap in r²SCAN+rVV10 was typically 35 to 45% narrower than by G₀W₀ in our tests."], "caution": "Some of these results are doubtful; see the notes after them.", "values": {"sites": {"C1": {"Vzz_1e21_V_per_m2": -3.9, "asymmetry": 0.93}, "C2": {"Vzz_1e21_V_per_m2": -3.03, "asymmetry": 0.39}, "C3": {"Vzz_1e21_V_per_m2": 2.56, "asymmetry": 0.81}, "C4": {"Vzz_1e21_V_per_m2": -3.15, "asymmetry": 0.96}, "C5": {"Vzz_1e21_V_per_m2": -3.15, "asymmetry": 0.96}, "C6": {"Vzz_1e21_V_per_m2": 2.55, "asymmetry": 0.83}, "C7": {"Vzz_1e21_V_per_m2": -3.01, "asymmetry": 0.4}, "C8": {"Vzz_1e21_V_per_m2": -3.91, "asymmetry": 0.93}, "H1": {"Vzz_1e21_V_per_m2": 3.28, "asymmetry": 0.17, "isotope": "2H", "quadrupole_coupling_size_MHz": 0.226, "highest_NQR_line_MHz": 0.179}, "H2": {"Vzz_1e21_V_per_m2": 2.52, "asymmetry": 0.02, "isotope": "2H", "quadrupole_coupling_size_MHz": 0.174, "highest_NQR_line_MHz": 0.131}, "H3": {"Vzz_1e21_V_per_m2": 2.52, "asymmetry": 0.02, "isotope": "2H", "quadrupole_coupling_size_MHz": 0.174, "highest_NQR_line_MHz": 0.131}, "H4": {"Vzz_1e21_V_per_m2": 3.3, "asymmetry": 0.17, "isotope": "2H", "quadrupole_coupling_size_MHz": 0.228, "highest_NQR_line_MHz": 0.181}, "O1": {"Vzz_1e21_V_per_m2": 16.3, "asymmetry": 0.92, "isotope": "17O", "quadrupole_coupling_size_MHz": 10.1, "highest_NQR_line_MHz": 2.71}, "O2": {"Vzz_1e21_V_per_m2": -13.1, "asymmetry": 0.21, "isotope": "17O", "quadrupole_coupling_size_MHz": 8.1, "highest_NQR_line_MHz": 2.41}, "O3": {"Vzz_1e21_V_per_m2": 14.4, "asymmetry": 0.67, "isotope": "17O", "quadrupole_coupling_size_MHz": 8.91, "highest_NQR_line_MHz": 2.49}, "O4": {"Vzz_1e21_V_per_m2": 14.4, "asymmetry": 0.67, "isotope": "17O", "quadrupole_coupling_size_MHz": 8.9, "highest_NQR_line_MHz": 2.49}, "O5": {"Vzz_1e21_V_per_m2": -13.1, "asymmetry": 0.2, "isotope": "17O", "quadrupole_coupling_size_MHz": 8.1, "highest_NQR_line_MHz": 2.41}, "O6": {"Vzz_1e21_V_per_m2": 16.3, "asymmetry": 0.93, "isotope": "17O", "quadrupole_coupling_size_MHz": 10.1, "highest_NQR_line_MHz": 2.7}, "Cl1": {"Vzz_1e21_V_per_m2": 35.8, "asymmetry": 0.21, "Vzz_axis": "towards a neighbouring C", "isotope": "35Cl", "quadrupole_coupling_size_MHz": 70.7, "highest_NQR_line_MHz": 35.6}, "Cl2": {"Vzz_1e21_V_per_m2": 36.9, "asymmetry": 0.14, "Vzz_axis": "towards a neighbouring C", "isotope": "35Cl", "quadrupole_coupling_size_MHz": 72.9, "highest_NQR_line_MHz": 36.6}, "Cl3": {"Vzz_1e21_V_per_m2": 36.9, "asymmetry": 0.14, "Vzz_axis": "towards a neighbouring C", "isotope": "35Cl", "quadrupole_coupling_size_MHz": 72.9, "highest_NQR_line_MHz": 36.6}, "Cl4": {"Vzz_1e21_V_per_m2": 35.8, "asymmetry": 0.22, "Vzz_axis": "towards a neighbouring C", "isotope": "35Cl", "quadrupole_coupling_size_MHz": 70.7, "highest_NQR_line_MHz": 35.6}}}, "structure": {"cell": {"a": 6.135, "b": 7.886, "c": 12.243, "alpha": 99.79, "beta": 103.57, "gamma": 89.95}, "sites": [["C", "2i", 0.0085, 0.449, 0.1411], ["C", "2i", 0, 0.4826, 0.7377], ["C", "2i", 0.1733, 0.3804, 0.736], ["C", "2i", 0.2102, 0.9506, 0.145], ["C", "2i", 0.2898, 0.3735, 0.8546], ["C", "2i", 0.3262, 0.0196, 0.2637], ["C", "2i", 0.5006, 0.1199, 0.2624], ["C", "2i", 0.4906, 0.8751, 0.8586], ["H", "2i", -0.0054, 0.7674, 0.96], ["H", "2i", 0.1565, 0.4983, 0.1193], ["H", "2i", 0.3427, 0.9361, 0.8805], ["H", "2i", 0.5068, 0.2883, 0.0406], ["O", "2i", 0.0179, 0.7261, 0.8832], ["O", "2i", 0.0459, 0.8537, 0.1107], ["O", "2i", 0.1845, 0.472, 0.9249], ["O", "2i", 0.3163, 0.0117, 0.075], ["O", "2i", 0.4539, 0.2942, 0.8887], ["O", "2i", 0.4833, 0.2874, 0.1173], ["Cl", "2i", 0.1907, 0.4651, 0.3733], ["Cl", "2i", 0.2389, 0.9708, 0.376], ["Cl", "2i", 0.2585, 0.2719, 0.623], ["Cl", "2i", 0.3077, 0.7713, 0.6261]], "relaxed_in": "r²SCAN+rVV10", "starting_structure": "a measured one from the Crystallography Open Database"}, "ground_state": {"method": "r²SCAN+rVV10", "program": "dft", "energy_above_hull_meV_per_atom": 232, "magnetic_order": "none"}, "notes_on_the_results": {"notes": ["By Löwdin's projections, Cl2's p orbital along the axis of Vzz holds 1.24 electrons, and the two across it 1.92 each on average; Cl3's p orbital along the axis of Vzz holds 1.24 electrons, and the two across it 1.92 each on average; Cl4's p orbital along the axis of Vzz holds 1.25 electrons, and the two across it 1.91 each on average. These counts move charge from anions to cations, so they compare only between sites with like neighbours, and to about 0.03 electron. In our tests such counts followed large changes of a gradient, but not always those of about 10%.", "Where the asymmetry is near 1, Vzz's sign and axis say little.", "The remaining notes are on the crystal's structure and ground state.", "Its volume ends 6% smaller than in the measured structure from which it began. The calculation leaves out thermal and zero-point expansion."]}, "run_times": {"this_property": ["r²SCAN+rVV10 single point with electric field gradients (44 atoms, 72 k-points): 22 s on 16 vCPUs (AMD EPYC).", "r²SCAN+rVV10 single point (44 atoms, 72 k-points): 31 s on 16 vCPUs (AMD EPYC).", "Together these used 14 vCPU-minutes."]}}